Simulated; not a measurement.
{"formula": "NaMg4Pd5", "space_group": "P4/mmm", "property": "plasma frequency and Fermi velocity", "method": {"name": "r²SCAN", "program": "The DFT code and BoltzTraP2 26.3.1", "known_error": "In our tests on 28 metals, its plasma frequencies missed the measured ones by 13% in the median and were mostly too high, most of all in the magnets Fe and FeSn, at 1.7 and 2.6 times the measured."}, "notes": ["BoltzTraP2 interpolated the bands from 330 irreducible k-points. The sums over the Fermi surface are at 300 K, without spin–orbit coupling. The plasma frequency is Drude's, unscreened. All electrons are taken to have one mean free path λ, which isn't calculated. Correlations that make electrons heavier are left out."], "values": {"plasma_frequency_eV": 5.85, "rms_fermi_velocity_1e5_m_per_s": 9.02, "resistivity_times_mean_free_path_1e-16_ohm_m2": 14.2, "lowest_plasma_frequency_eV": 5.42, "highest_plasma_frequency_eV": 6.05, "resistivity_times_mean_free_path_along_best_axis_1e-16_ohm_m2": 13.2, "resistivity_times_mean_free_path_along_worst_axis_1e-16_ohm_m2": 16.9}, "structure": {"cell": {"a": 3.05, "c": 17.471}, "sites": [["Na", "1a", 0, 0, 0], ["Mg", "2g", 0, 0, 0.2105], ["Mg", "2g", 0, 0, 0.4037], ["Pd", "1d", 0.5, 0.5, 0.5], ["Pd", "2h", 0.5, 0.5, 0.121], ["Pd", "2h", 0.5, 0.5, 0.3085]], "relaxed_in": "r²SCAN", "starting_structure": "a calculated one from the Alexandria database"}, "ground_state": {"method": "r²SCAN", "program": "dft", "energy_above_hull_meV_per_atom": 19, "magnetic_order": "none"}, "notes_on_the_results": {"notes": ["The plasma frequency is 6.05 eV in the ab plane and 5.42 along c, with a root mean square of 5.85. On their own k-mesh, these sums have 0.26 states per eV and atom at the Fermi level.", "The resistivity times λ is 13.2 × 10⁻¹⁶ Ω m² in the ab plane and 16.9 along c, with a harmonic mean of 14.2."]}, "run_times": {"this_property": ["r²SCAN single point with band energies (10 atoms, 324 k-points, bands at 63 k-points): 24 s on 4 vCPUs (Intel Xeon).", "r²SCAN single point with band energies, 4 runs (10 atoms, 324 k-points): from 11 s (bands at 330 k-points) to 64 s (bands at 320 k-points) on 16 vCPUs (Intel Xeon), summing to 1.8 min.", "BoltzTraP2, band interpolation and Boltzmann transport, 3 runs (10 atoms, 9 bands): from 10 s (63 irreducible k-points) to 20 s (330 irreducible k-points) on 4 vCPUs (AMD EPYC), summing to 41 s.", "Together these used 32 vCPU-minutes."]}}